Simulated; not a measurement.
{"formula": "YScSi4CN6", "space_group": "P6_3mc", "property": "Bader charges", "method": {"name": "r²SCAN, with Bader's analysis of the density", "program": "our DFT code", "known_error": "In our tests on over 100 crystals, our DFT code's and VASP's mean charges of an element differed by 0.01 e in the median, and by about 0.3 e at most, in perchlorates, where our DFT code's match a calculation with all the electrons."}, "notes": ["A Bader charge is not an oxidation state: in a salt it's usually smaller, and in an alloy it also counts how the atoms share the space.", "Our own script averages the atoms' charges, and gives any maximum of the density on a bond between two like atoms of a non-metal or metalloid to those atoms.", "The remaining notes are on the crystal's structure and ground state.", "The gap in r²SCAN is typically 20 to 30% too narrow, by our tests."], "structure": {"cell": {"a": 5.858, "c": 9.842}, "sites": [["Y", "2b", "1/3", "2/3", 0], ["Sc", "2b", "1/3", "2/3", 0.3353], ["Si", "2a", 0, 0, 0.3983], ["Si", "6c", 0.1692, 0.8308, 0.6388], ["C", "2a", 0, 0, 0.2106], ["N", "6c", 0.1587, 0.8413, 0.4619], ["N", "6c", 0.4979, 0.5021, 0.6849]], "relaxed_in": "r²SCAN", "starting_structure": "a calculated one from the Open Quantum Materials Database"}, "values": {"mean_charges_e": {"Y": 2.13, "Sc": 2.05, "Si": 3.12, "C": -2.98, "N": -2.28}, "mean_basin_volumes_Å3": {"Y": 15.2, "Sc": 8.7, "Si": 3.3, "C": 16.4, "N": 15.5}}, "ground_state": {"method": "r²SCAN", "program": "our DFT code", "energy_above_hull_meV_per_atom": 36, "magnetic_order": "none"}, "run_times": {"this_property": ["Our DFT code, r²SCAN single point with Bader charges (26 atoms, 196 k-points): 61 s on 4 vCPUs (AMD EPYC)."]}}